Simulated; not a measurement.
{"formula": "Ce2AgO2S2", "space_group": "P-3m1", "property": "optical response and colour of a metal", "method": {"name": "r²SCAN", "program": "dft", "known_error": "In our tests on 21 metals, its reflectance near 633 nm missed the measured one by 4 percentage points in the median, but by 19 to 28 in copper, TiN and AuAl₂, and in an earlier test by 38 in VN."}, "notes": ["The spectrum is that of independent particles, without local fields or spin–orbit coupling. The free electrons' damping isn't calculated, but taken as 0.1 eV. The transitions between bands are smeared by 0.1 eV, and their lifetimes, which would smooth peaks and dips, are left out.", "A reflectance is a flat surface's at normal incidence, and the colour is that of its mirror reflection in daylight. They and ε are means over polarisations. The film is free-standing and has that mean ε, and the sunlight is AM1.5G. The sphere is far smaller than the wavelength, and a value for a range is a mean over photon energy.", "These are the figures of the magnetic order that is given, and can change much with that order. The plasma energy and colour can be far off if the moments are false. Correlation, which makes the electrons of a narrow f band heavier, is left out, so the real plasma energies are probably lower. r²SCAN misplaces the f levels of Ce, so the transitions from or to them are unreliable.", "The lowest plasmon is taken as the first energy at which ε₁ rises through zero with an ε₂ under 2, or under 5 if that zero is sharp. The strongest peak of energy loss can lie far higher. Over 8 eV ε₁ often grazes zero, so the plasmon can be many eV wide, and another zero could have counted. Its energy hasn't been tested against measurement.", "The remaining notes are on the crystal's structure and ground state.", "r²SCAN leaves the 4f electron of trivalent Ce at the Fermi level, which can make an insulator a metal. A partly filled 4f shell has several states in r²SCAN, and a calculation can end in one that is up to 0.1 eV per atom above the lowest.", "r²SCAN can give a metal moments that are too large, or that the real one lacks, and can choose the wrong order."], "caution": "The crystal's structure or ground state is in some doubt; see the notes after the results.", "values": {"unscreened_plasma_energy_of_free_electrons_eV": 0.31, "least_unscreened_plasma_energy_over_polarisations_eV": 0.06, "polarisation_of_plasmon_and_onset": "across c", "lowest_plasmon_eV": 12.64, "interband_onset_eV": 2.12, "reflectance_percent": {"450 nm": 28, "550 nm": 29, "633 nm": 23, "650 nm": 23}, "permittivity_at_633_nm": {"ε1": 8.3, "ε2": 0.42}, "interband_ε2": {"0.5 eV": 2.5, "0.75 eV": 0.58, "1 eV": 0.46, "1.25 eV": 0.34, "1.5 eV": 0.04, "2 eV": 0.57, "3 eV": 4.3, "5 eV": 4.5}, "colour_CIELAB": {"L*": 59, "a*": -4, "b*": 0, "C*": 4}, "sunlight_absorbed_by_an_opaque_piece_percent": 79, "daylight_through_a_10_nm_film_percent": 65, "width_of_hyperbolic_range_eV": 0.0, "absorption_of_a_small_sphere_in_water_um2_per_um3": {"400 to 700 nm": 8.8, "700 to 1350 nm": 0.46}, "mean_interband_ε2_from_800_to_2500_nm": 0.52}, "structure": {"cell": {"a": 3.987, "c": 10.946}, "sites": [["Ag", "1a", 0, 0, 0], ["Ce", "2d", "1/3", "2/3", 0.362], ["O", "2d", "1/3", "2/3", 0.5742], ["S", "2c", 0, 0, 0.2135]], "relaxed_in": "r²SCAN", "starting_structure": "a calculated one from the Alexandria database"}, "ground_state": {"method": "r²SCAN", "program": "dft", "energy_above_hull_meV_per_atom": 78, "magnetic_order": "ferromagnetic", "kind_of_order_is_decided_in_this_method": false}, "notes_on_the_results": {"notes": ["The free electrons' plasma energy is 0.31 eV (0.4 across c and 0.1 along c). The plasmon is given for light polarised across c, where the crystal conducts best. That polarisation's ε₁ first rises through zero at 0.24 eV, but with an ε₂ of 2.5 that is too damped to count as a plasmon. With such a loss a zero counts only if its width is under a fifth of its energy, and this one's width is 0.10 eV, which depends on the assumed damping. The lowest zero that is sharp, or has little loss, is the plasmon at 12.64 eV. By axis, the lowest plasmons are: none under 8 eV (a zero at 0.24 eV is too damped) across c and 5.91 eV (a zero at 0.55 eV is too damped) along c.", "Up to 8 eV, the mean ε₂ of the transitions between bands has local peaks of 6.2 at 2.8 eV and 8.5 at 5.5 eV. For light polarised across c, the ε₂ of the transitions between bands first reaches 1 at 2.12 eV. A clear window, in which it stays under 1 just above the plasmon, is looked for only where the plasmon lies under 5 eV.", "At 633 nm, depending on the polarisation, it reflects 22% across c and 26% along c, a contrast of 4 points.", "Between 0.5 and 5 eV, a small sphere of it in water absorbs with its most prominent peak at 2.96 eV, where its cross-section for each volume is 21 μm² per μm³ and ε is 3.1 + 4.4i for the polarisation that absorbs most. The sphere's plasmon needs ε₁ near −3.5 and a small ε₂.", "From 5.57 eV to 5.90 eV, ε₁ is negative for one polarisation and positive for another, and that is the widest of several such stretches. But to count as hyperbolic it has to be larger in size than ε₂ in both, and no such range is 0.05 eV wide. Within that stretch it comes nearest at 5.72 eV, where ε is 2.8 + 4.6i across c and −2.5 + 7.7i along c.", "The remaining notes are on the crystal's structure and ground state.", "The magnetic order is undecided, since the lowest states are too close to rank with confidence."]}, "run_times": {"this_property": ["r²SCAN single point with independent-particle optics (7 atoms, 1,152 k-points, 68 empty bands, k·p interpolation between the k-points, spin-polarised): 9.0 min on 16 vCPUs (Intel Xeon)."]}}